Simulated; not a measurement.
{"formula": "Li4TiIrO6", "space_group": "C2", "property": "orbital make-up of the electronic states", "method": {"name": "r²SCAN, with Löwdin's projections of the states", "program": "our DFT code", "known_error": "In our tests on 61 crystals, our DFT code and VASP agreed within 0.05 eV on a centre and 1 point on a share nine times in ten, but another choice of orbitals often changes a share by 10 to 60% of itself, and typically moves a centre by 0.1 eV, or by 0.3 for an early metal's d and 0.7 for a metal's p."}, "notes": ["Our DFT code projects the states on free atoms' orbitals, made orthogonal by Löwdin's method, and our own script averages over energy, so counts and shares are approximate.", "A shell's centre is the mean energy of the middle 80% of its filled states, over all its element's atoms, and its marks are the means around their 10% and 90% points. Its count includes its share of the bonds, so a formally empty shell has one too.", "What a shell has below the lowest energy that is counted, as in the 2s bands of N, O and F, is left out, so its count can be short.", "Energies are from the valence-band top, and states are counted down to −12 eV. A shell may have gaps between its marks, so its centre is a mean and needn't be a level. Weight in a distant band can pull a mark far out, and the centre too.", "The shares of the highest filled and the lowest empty state are means over any states that are degenerate with them. Those within 0.3 eV can differ, since a flatter band nearby can outweigh that state.", "The rest of the states lies in shells that aren't named, such as most elements' outer s, or in no orbital, as between the atoms. Most metals' empty p shells aren't projected on, so their neighbours' counts and shares take in part of that weight.", "These states are calculated without spin–orbit coupling, which would split Ir 5d.", "The remaining notes are on the crystal's structure and ground state.", "The magnetic orders were compared without spin–orbit coupling, which is strong on Ir, and can change which is lowest.", "r²SCAN can choose the wrong magnetic order, or give one to a crystal that really has none."], "caution": "The crystal's structure or ground state is in some doubt; see the notes after the results.", "values": {"filled_shells": {"Ti 3d": {"electrons_per_atom": 2.0, "centre_eV": -4.73, "lower_mark_eV": -6.6, "upper_mark_eV": -2.1}, "Ir 5d": {"electrons_per_atom": 6.7, "centre_eV": -3.76, "lower_mark_eV": -6.7, "upper_mark_eV": -0.3}, "O 2p": {"electrons_per_atom": 5.1, "centre_eV": -4.03, "lower_mark_eV": -6.4, "upper_mark_eV": -1.9}}, "shares_within_0.3_eV_of_the_valence_band_top_percent": {"Ir 5d": 54, "O 2p": 42, "Ti 3d": 2, "the rest": 2}, "shares_within_0.3_eV_of_the_conduction_band_bottom_percent": {"Ir 5d": 59, "O 2p": 36, "Ti 3d": 3, "the rest": 2}, "shares_of_the_highest_filled_state_percent": {"Ir 5d": 53, "O 2p": 44, "Ti 3d": 1, "the rest": 2}, "shares_of_the_lowest_empty_state_percent": {"Ir 5d": 54, "O 2p": 38, "Ti 3d": 4, "the rest": 3}, "other_spins_edge_below_the_valence_band_top_eV": 0.18, "other_spins_edge_above_the_conduction_band_bottom_eV": 1.92, "top_and_bottom_have_opposite_spins": false}, "structure": {"cell": {"a": 5.036, "b": 8.716, "c": 5.118, "beta": 109.04}, "sites": [["Li", "2a", 0, 0, 0], ["Li", "2a", 0, 0.3186, 0], ["Li", "2a", 0, 0.6568, 0], ["Li", "2b", 0, 0.1593, 0.5], ["Ti", "2b", 0, 0.8232, 0.5], ["Ir", "2b", 0, 0.4933, 0.5], ["O", "4c", 0.2347, 0.6627, 0.7395], ["O", "4c", 0.243, 0.8292, 0.2682], ["O", "4c", 0.2479, 0.9845, 0.7317]], "relaxed_in": "r²SCAN", "starting_structure": "a calculated one from the Open Quantum Materials Database"}, "ground_state": {"method": "r²SCAN", "program": "our DFT code", "energy_above_hull_meV_per_atom": 27, "magnetic_order": "ferromagnetic", "kind_of_order_is_decided_in_this_method": false}, "notes_on_the_results": {"notes": ["The remaining notes are on the crystal's structure and ground state.", "The magnetic order is undecided, since an order that lay near or below parallel spins in rougher runs has no final run on this structure.", "A distortion to a lower symmetry strains the crystal by up to 0.4% and shifts atoms by up to 0.06 Å, which is averaged out in the structure that is given.", "Without a U, the gap in r²SCAN of a compound with moments on an open d shell can be several times too narrow."]}, "run_times": {"this_property": ["Our DFT code, r²SCAN single point with density of states (24 atoms, 144 k-points, 924-point k-mesh for the density of states, spin-polarised): 5.1 min on 16 vCPUs (Intel Xeon)."]}}